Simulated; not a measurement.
{"step": "Pt(CH3)3(Cp)* → Pt(cyclo[CCHCHCHCH])(CH3)3* + H*", "covered_by": "I*, 9 in the cell, or 5.7 a nm²", "abbreviations": {"Cp": "cyclopentadienyl, C5H5"}, "face": "PtSi(011)", "about": "Part of a network of reactions for the thermal atomic layer deposition of PtSi on itself. The slab was cut from the crystal at rev-vdW-DF2's lattice (a = 5.657, b = 3.626, c = 5.967 Å), and is 8.2 Å thick, with its lowest 50% of atoms held and Si outermost. In rev-vdW-DF2 it had the lowest surface energy of 37 endings of 9 low-index faces that aren't polar, each in its smallest cell, at chemical potentials midway between those of the film's equilibria with its two neighbouring solids. In rev-vdW-DF2's tests of this slab with Cl, CO and an adatom, a finer k-mesh than the energies' moved an energy of adsorption by up to 0.02 eV (1.4%), and more held layers by 0.11 eV (9.7%), where the percentages are of those energies' mean size.", "method": "Plane-wave PAW DFT in our DFT code. rev-vdW-DF2 made the structures and vibrations, from starts that learned potentials proposed, and r²SCAN+rVV10, optB88-vdW and RPBE are single points on those structures. optB88-vdW is close kin to rev-vdW-DF2, so their agreement shows little. RPBE has no dispersion, so it binds large fragments too weakly, to the slab and to each other. A star marks what is adsorbed. Energies are electronic, with no zero-point energy unless they say so. PET-MAD ran with D3 dispersion. The slab is Pt48Si48, with its lowest 48 atoms held, in a cell of 1.58 nm² by 27.5 Å, with a dipole correction. Its k-mesh is 2×2 shifted for structures and 2×2 shifted for energies, which are extrapolated from a Gaussian smearing of 0.2 eV. Each energy had a search for lower electronic states. rev-vdW-DF2's also tested for a magnet, and the other methods have spin only where it found one. In a bond or a structure the slab's atoms are marked (s) and the layer's (l), and z is from the slab's highest atom under the layer alone. Atoms count as bonded within 1.22 times the sum of their covalent radii plus 0.1 Å, and hollows of different stacking aren't told apart. Wavenumbers are with the slab held still, so by the reduced mass the stretch of a bond to one of its atoms is too low, by up to about half where that atom is much the lighter. The layer is held still too, so the stretch of a heavy atom's bond to one of its light atoms can be several times too low. The layer's copies are spectators, and whatever the equation names is added to them. Every structure has that same count, which stay whole on the slab but are arranged anew, and its energy is taken against the layer alone, as its own search arranged it, which needn't be the lowest way. What is added can squeeze the spectators into the rest of a small cell, which can cost more than on a wide face at this coverage. Only a metal atom that is added, bare or in a complex, may bond to spectators, and not if one of its ligands is their like. Any other bond to one counts as another species, and so as another step. Whether such a layer would form, or last at a process's temperature, isn't tested here. Each reactant and product is at its lowest found, in a cell of its own with the whole layer. But Pt(CH3)3(Cp)* was sought by landing the free molecule, so a lower form may lie behind a barrier. A path may pass through such a form, and the values still count from the given one.", "the_layer_alone_in_rev-vdW-DF2": {"copies_by_their_bonds": {"I to 1 Si": 8, "I to 2 Pt and 1 Si": 1}, "it_rebuilds_the_face": "It moves atoms of the slab by up to about 0.9 Å."}, "search": "The learned potential PET-MAD began 18 scans and 40 guesses with the bonds half made, tried tops in 112 further arrangements of the spectators, and refined the lowest. A further search put DFT's top on the clean face among the spectators. DFT tried only the lowest few paths, and a lower one may exist. Moves between sites, of the spectators too, are taken to be faster than the step.", "known_errors": ["Against 15 barriers of small molecules on Ru, Rh, Ir and NiAl, derived from measurements (three are those of functionals that match molecular beams, one of them RPBE), the mean absolute error was 0.41 eV (46% of the mean size) in rev-vdW-DF2, 0.50 (55%) in r²SCAN+rVV10, 0.35 (39%) in optB88-vdW and 0.16 (18%) in RPBE. On average rev-vdW-DF2 put the 7 from the gas 0.56 eV (77%) too low, the 5 splittings on the surface 0.29 eV (31%) too low and the 3 recombinations 0.28 eV (22%) too high. In rev-vdW-DF2, 29 differences between them of over 0.2 eV (0.87 on average) were 58% off, and 86% had the right sign. So rev-vdW-DF2 missed our pass mark (0.2 eV and 25%, with differences under 50% off and 85% right in sign). RPBE met it. Trends between faces are barely tested. No measured case had a halogen, a precursor or a large ligand, or was on Mo or a silicide.", "In all 26 whole reactions that were checked against tabulated enthalpies (of metal halides, carbonyls and RuO₄), all four methods put the way from the gaseous precursor to the film too far uphill, by a mean 1.6 to 1.9 eV a molecule (47% to 57% of the mean size). Their spread doesn't show this error, and how it's shared among the steps is unknown.", "That check is of clean faces. Among spectators only two values were checked, water's binding among O on Ru and CO's barrier to burning among O on Rh (with 0.44 of a layer, against the measured 0.5), and the mean absolute error was 0.18 eV (20% of the mean size) in rev-vdW-DF2, 0.33 (37%) in r²SCAN+rVV10, 0.18 (21%) in optB88-vdW and 0.27 (30%) in RPBE. These are too few for a pass.", "A lower arrangement may exist. A fragment that is no step's reactant has seldom had such a start.", "Of 161 random states and tops on covered faces, a search twice as long from another seed found one lower by over 0.1 eV for 29 (18%), by 1.12 eV at most, and only a higher one for 25. It found one for 1 of the 2 that had none.", "In 14 random cases with no spin in the narrower cells, VASP's r²SCAN+rVV10 gave the saddles' heights over their two ends within 0.008 eV of this program's on average (1.0% of their mean size), and 0.04 eV at worst."], "outcome": "The top is a saddle that was converged on DFT's forces, with a negative curvature along its mode. DFT relaxations from its two sides gave the structures before and after it. Those could stop at 0.05 eV/Å, so either may be a shelf and no true minimum.", "top_above_the_reactants_eV": {"covered": {"rev-vdW-DF2": 1.87, "r²SCAN+rVV10": 1.96, "optB88-vdW": 1.9, "RPBE": 3.4, "range": "1.53 eV, 67% of their mean size (0.09 eV without RPBE)"}, "clean": {"rev-vdW-DF2": 0.64, "r²SCAN+rVV10": 0.65, "optB88-vdW": 0.68, "RPBE": 0.96}}, "top_above_the_free_molecule_eV": {"covered": {"rev-vdW-DF2": 1.44, "r²SCAN+rVV10": 1.45, "optB88-vdW": 1.31, "RPBE": 3.66, "range": "2.35 eV, 120% of their mean size (0.14 eV without RPBE)", "signs": "agree"}, "clean": {"rev-vdW-DF2": -0.19, "r²SCAN+rVV10": -0.41, "optB88-vdW": -0.23, "RPBE": 1.08}}, "rise_of_the_top_from_the_clean_face_eV": {"rev-vdW-DF2": 1.63, "r²SCAN+rVV10": 1.86, "optB88-vdW": 1.54, "RPBE": 2.58, "range": "1.04 eV, 55% of their mean size (0.32 eV without RPBE)", "signs": "agree"}, "rates": {"about": "By transition-state theory, at kT/h over the highest in free energy of the top and the two sides, with no tunnelling, diffusion or count of equivalent paths. Where two fragments meet, a constant is per site, and is to be multiplied by both coverages. The adsorbate's atoms vibrate harmonically on a rigid slab, with imaginary modes and those under 50 cm⁻¹ raised to that, which understates the entropy of what is loosely bound. They leave out the layer's own vibrations and the entropy of its arrangements. The products apart have no energy here, so no rise to them is counted.", "°C": [200, 300, 400], "forward": {"rev-vdW-DF2_zero_point_change_to_the_top_eV": -0.15, "rev-vdW-DF2_prefactor_over_the_top_at_300_°C_per_s": "1.9e+11", "log10_rate_constant_per_s": {"rev-vdW-DF2": [-7.1, -3.8, -1.6], "r²SCAN+rVV10": [-8.0, -4.6, -2.2], "optB88-vdW": [-7.4, -4.1, -1.8], "RPBE": [-23.4, -17.3, -13.0], "range": [16.3, 13.5, 11.4], "range_without_RPBE": [0.9, 0.8, 0.6]}}, "from_the_gas": {"about": "Of an ideal gas that is trapped at every collision, and then either leaves or takes this step, on 15 sites a nm². It assumes a free way to where the path begins, which may be a ready hole in the layer, so the real chance may be orders of magnitude lower.", "collisions_per_site_and_s_at_10_Pa": [4600.0, 4200.0, 3900.0], "log10_chance_per_collision_if_the_way_in_is_free": {"rev-vdW-DF2": [-21.1, -18.5, -16.6], "r²SCAN+rVV10": [-21.1, -18.5, -16.6], "optB88-vdW": [-19.7, -17.3, -15.6], "RPBE": [-44.7, -37.9, -33.2], "range": [25.0, 20.6, 17.6], "range_without_RPBE": [1.4, 1.2, 1.0]}}}, "in_rev-vdW-DF2": {"apart": {"Pt(CH3)3(Cp)*": "it lies clear of the slab"}, "along_the_path": {"before": {"eV_against_the_top_on_the_structures_mesh": -1.34, "parting_C14–H15_Å": 1.11, "bonded": "C to 1 Si; Pt to a spectator's I (×2)"}, "top": {"eV_against_the_top_on_the_structures_mesh": 0.0, "parting_C14–H15_Å": 1.69, "bonded": "C to 1 Si; H to 1 Pt; Pt to a spectator's I (×2)"}, "after": {"eV_against_the_top_on_the_structures_mesh": -0.38, "parting_C14–H15_Å": 2.87, "bonded": "C to 1 Si; H to 1 Pt; Pt to a spectator's I (×2)"}}, "at_the_top": {"bonds_to_the_slab_Å": {"C14–Si(s)": [1.84], "H15–Pt(s)": [1.78]}, "own_bonds_Å": {"Pt1–C2": 2.07, "Pt1–C6": 2.08, "Pt1–C10": 2.06, "C14–C16": 1.44, "Pt1–C18": 2.44, "C16–C18": 1.41, "C18–C20": 1.46, "C14–C22": 1.45, "C20–C22": 1.37}, "bader_charge_e": -0.55, "bader_charges_e": {"Pt1": 0.38, "C2": -0.05, "C6": -0.09, "C10": -0.08, "C14": -0.79, "C16": -0.05, "C18": -0.11, "C20": -0.04, "C22": -0.05}, "work_function_eV": {"the_layer_alone": 4.97, "with_it": 4.56}, "wavenumbers_cm-1": "806i 38 52 64 79 108 128 146 164 167 183 194 202 227 246 252 276 296 312 514 535 542 561 589 726 770 789 811 828 833 837 839 851 858 864 876 888 987 1027 1068 1076 1138 1169 1213 1214 1251 1274 1346 1388 1398 1401 1406 1420 1423 1428 1471 2935 2938 2957 3030 3033 3036 3039 3055 3063 3103 3112 3121 3132", "to_the_nearest_spectators_Å": ["Pt1–I(l) 2.85", "Pt1–I(l) 2.94", "H9–I(l) 3.04"], "structure_Å": "Pt1 0.00 0.00 3.79; C2 1.13 -0.41 5.47; H3 1.93 -1.11 5.17; H4 0.49 -0.87 6.23; H5 1.55 0.52 5.85; C6 -1.30 -1.41 4.60; H7 -0.77 -2.37 4.68; H8 -1.62 -1.08 5.59; H9 -2.18 -1.54 3.95; C10 -1.00 1.42 4.90; H11 -0.49 1.58 5.86; H12 -0.99 2.35 4.31; H13 -2.03 1.10 5.08; C14 2.47 1.15 1.29; H15 1.32 0.30 0.39; C16 1.43 1.83 2.02; H17 0.61 2.39 1.58; C18 1.71 1.70 3.39; H19 1.31 2.36 4.16; C20 2.97 0.98 3.51; H21 3.49 0.77 4.44; C22 3.39 0.61 2.26; H23 4.28 0.03 2.02; Si(s) 2.99 1.22 -0.47; Pt(s) 0.96 -0.06 -1.32; I(l) 1.27 -2.07 2.31; I(l) -2.23 0.37 1.91; I(l) -2.50 -3.83 1.97"}}, "notes": ["Pt(CH3)3(Cp)* is bound differently on the clean face (C to 1 Si), so the two faces' values are of unlike states.", "The two faces' tops are bound in unlike ways, so their difference includes a change of path.", "In RPBE the reactant lies above the free molecule at this structure, so barriers and rates from that state mean little there."], "doubts": ["Some of these results are doubtful; see the notes after them."], "notes_on_the_results": {"doubts": ["Pt(CH3)3(Cp)*, with the layer, moves an atom of the slab by about 0.87 Å, so it doesn't simply lie on the face as that was cut."]}, "run_times": ["a search for a fragment's layers with the learned potential PET-MAD (116 atoms): 3,617 s on 16 vCPUs (AMD EPYC).", "anneals by molecular dynamics, and relaxations with a learned potential, and not DFT (105 atoms): 71 s on one shared H100.", "relaxations with a learned potential, and not DFT (105 atoms): 2 s on one shared H100.", "rev-vdW-DF2 relaxation of a slab in our DFT code, 5 runs (105 atoms): 130 to 270 s each on 16 vCPUs (AMD EPYC).", "rev-vdW-DF2 single point on a slab in our DFT code, with a search for lower electronic states, 4 runs (105 to 128 atoms): 48 to 458 s each on 16 vCPUs (AMD EPYC, Intel Xeon).", "a search for a fragment's poses with the learned potential PET-MAD (119 atoms): 1,479 s on 16 vCPUs (Intel Xeon).", "a search for a step's saddles with the learned potential PET-MAD, 3 runs (119 to 128 atoms): 1,335 to 2,690 s each on 16 vCPUs (AMD EPYC, Intel Xeon).", "a search for a fragment's poses among spectators with the learned potential PET-MAD (128 atoms): 960 s on 16 vCPUs (Intel Xeon).", "rev-vdW-DF2 search for a saddle and its ends in our DFT code, with the learned potential PET-MAD choosing the steps, 2 runs (128 atoms): 1,397 to 2,488 s each on 16 vCPUs (Intel Xeon).", "r²SCAN+rVV10 single point on a slab in our DFT code, with a search for lower electronic states, 2 runs (105 to 128 atoms): 158 to 273 s each on 16 vCPUs (AMD EPYC, Intel Xeon).", "optB88-vdW single point on a slab in our DFT code, with a search for lower electronic states, 2 runs (105 to 128 atoms): 52 to 57 s each on 16 vCPUs (AMD EPYC).", "RPBE single point on a slab in our DFT code, with a search for lower electronic states, 2 runs (105 to 128 atoms): 36 to 57 s each on 16 vCPUs (AMD EPYC, Intel Xeon).", "rev-vdW-DF2 force constants of an adsorbate by finite differences in our DFT code, 4 runs (128 atoms): 791 to 2,679 s each on 16 vCPUs (AMD EPYC, Intel Xeon)."]}